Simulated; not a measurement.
{"formula": "Sb2TeS2", "space_group": "C2/m", "property": "electronic permittivity and Born charges", "method": {"name": "HSE06 perturbation theory, with the ions held, on the structure from r²SCAN+rVV10", "program": "dft", "known_error": "In our tests of HSE06 on 19 crystals without moments, the electronic permittivity was typically 2% from the measured one, and at worst 35% too low."}, "notes": ["The structure's stability wasn't tested in HSE06.", "The values leave out spin–orbit coupling.", "The remaining notes are on the crystal's structure and ground state.", "Without spin–orbit coupling, a narrow gap in r²SCAN+rVV10 of a compound of Sb, Te, Hg or Tl can be too wide as well as too narrow.", "With spin–orbit coupling a gap in r²SCAN+rVV10 is usually too narrow, so it needn't be nearer the real one than the gap without."], "caution": "Some of these results are doubtful; see the notes after them.", "values": {"electronic_permittivity": null, "refractive_index": null, "principal_refractive_indices": null, "birefringence": null, "reflectance_below_the_gap": null, "electronic_polarisability_Å3_per_formula_unit": null, "electronic_permittivity_tensor": null, "born_charges_e": null}, "structure": {"cell": {"a": 20.383, "b": 3.92, "c": 8.833, "beta": 121.27}, "sites": [["Sb", "4i", 0.1386, 0, 0.3839], ["Sb", "4i", 0.3423, 0, 0.1831], ["Te", "4i", 0.2728, 0, 0.7183], ["S", "4i", 0.0875, 0, 0.8503], ["S", "4i", 0.4202, 0, 0.5122]], "relaxed_in": "r²SCAN+rVV10", "starting_structure": "a calculated one from the Alexandria database"}, "ground_state": {"method": "r²SCAN+rVV10", "program": "dft", "energy_above_hull_meV_per_atom": 115, "magnetic_order": "none"}, "notes_on_the_results": {"notes": ["Those differ slightly, which adds to the error of any difference between the runs, and can by itself fail a check.", "The numbers that follow are only as calculated, and are too unsure to count as results. The response to a field didn't converge with the k-points of our usual mesh, and no finer one was run.", "Electronic permittivity ε∞, with the ions held: 13.19 along b, and from 5.57 to 10.13 in the plane of a and c, with a mean of 9.63. Well below the gap and above the vibrations, the mean gives a refractive index of 3.103, and the birefringence is 1.271.", "Born charges in e, as means over directions: Sb1 +4.16 (principal values +0.84, +4.64 and +7.00), Sb2 +3.58 (principal values +1.00, +4.23 and +5.52), Te −2.25 (principal values −3.25, −2.86 and −0.65), S1 −2.72 (principal values −5.34, −1.99 and −0.83), S2 −2.77 (principal values −4.32, −3.44 and −0.55).", "Where the gap without exact exchange is narrow or closed, as it is here, HSE06's electronic permittivity can be far off.", "The remaining notes are on the crystal's structure and ground state.", "The crystal's relaxation moved far from the starting structure.", "Another structure of this formula, one built by analogy with a form of Sb₂TeSe₂, in space group R3m, whose strongest bonds, judged by their lengths, form layers, lies 72 meV per atom below the crystal."]}, "run_times": {"this_property": ["HSE06 single point (10 atoms, 24 k-points): 21 s on 16 vCPUs (Intel Xeon).", "HSE06 DFPT permittivity and Born charges with their ground state (10 atoms, 24 k-points): 13 min on 32 vCPUs (Intel Xeon).", "r²SCAN DFPT permittivity and Born charges with their ground state (10 atoms, 24 k-points): 1.9 min on 16 vCPUs (Intel Xeon).", "r²SCAN DFPT permittivity and Born charges with their ground state (10 atoms, 160 k-points, 480-point k-mesh for the density and further k-points of its own for the field's response): 4.8 min on 16 vCPUs (AMD EPYC).", "Together these used 8.7 vCPU-hours."]}}